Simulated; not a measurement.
{"fragment": "SiCl3N(CH3)2", "formula": "SiC2H6NCl3", "face": "hexagonal MoSi₂(10-11)", "about": "Part of a network of reactions for the thermal atomic layer deposition of MoSi2 on itself. The slab was cut from the crystal at rev-vdW-DF2's lattice (a = 4.612, c = 6.600 Å), and is 6.8 Å thick, with its lowest 45% of atoms held and Si outermost. In rev-vdW-DF2 it had the lowest surface energy, by only 0.7%, of 24 endings of 6 low-index faces that aren't polar, each in its smallest cell, at chemical potentials midway between those of the film's equilibria with its two neighbouring solids. In rev-vdW-DF2's tests of this slab with Cl, CO and an adatom, a finer k-mesh than the energies' moved an energy of adsorption by up to 0.02 eV (1.5%), a wider cell (where the site was the same) by 0.02 eV (1.3%), and more held layers by 0.03 eV (2.0%), where the percentages are of those energies' mean size. The solid MoSi2 of a cycle's reactions is the usual form, against which this one's static energy is +0.028 eV an atom in rev-vdW-DF2. The film is taken to be this form of the crystal, though it may grow in another, or be amorphous.", "method": "Plane-wave PAW DFT. rev-vdW-DF2 made the structures and vibrations, from starts that learned potentials proposed, and r²SCAN+rVV10, optB88-vdW and RPBE are single points on those structures. optB88-vdW is close kin to rev-vdW-DF2, so their agreement shows little, and RPBE has no dispersion, so it binds large fragments too weakly. A star marks what is adsorbed. Each fragment is alone in its cell on a clean face, where a film that grows is crowded and rough. Energies are electronic, with no zero-point energy unless they say so. The slab is Mo18Si42, with its lowest 27 atoms held, in a cell of 1.07 nm² by 25 Å, with a dipole correction. Its k-mesh is 2×2 shifted for structures and 3×3 for energies, which are extrapolated from a Gaussian smearing of 0.2 eV. Each energy had a search for lower electronic states. rev-vdW-DF2's also tested for a magnet, and the other methods have spin only where it found one. Free molecules and solids were relaxed in rev-vdW-DF2 too, in cells and meshes of their own, and each method has one cutoff for them and the slab. Atoms count as bonded within 1.22 times the sum of their covalent radii plus 0.1 Å, and hollows of different stacking aren't told apart. Wavenumbers are with the slab held still, so by the reduced mass the stretch of a bond to one of its atoms is too low, by up to about half where that atom is much the lighter.", "search": "The learned potential PET-MAD relaxed 112 starts, which were made by bringing the free molecule down onto the face, so a form that lies behind a barrier isn't among them. It then tried 96 changes to the lowest. Another learned potential relaxed 144 more starts. DFT relaxed 5 of the proposed structures.", "known_errors": ["Against 9 binding energies of H, O and small molecules on Ru, Rh and Ir, derived from measurements, the mean absolute error was 0.33 eV (29% of the mean size) in rev-vdW-DF2, 0.49 (43%) in r²SCAN+rVV10, 0.33 (29%) in optB88-vdW and 0.29 (25%) in RPBE. In rev-vdW-DF2, all of them were too strong. RPBE's error is mostly that of NH₃ and two alkanes, which it binds too weakly or not at all. In rev-vdW-DF2, 7 differences between them of over 0.2 eV (0.61 on average) were 25% off, and 100% had the right sign. So rev-vdW-DF2 missed our pass mark (0.2 eV and 25%, with differences under 50% off and 85% right in sign). Trends between faces are barely tested. No measured case had a halogen, a precursor or a large ligand, or was on Mo or a compound.", "A random 75 early fragments were searched again, about three times as hard and from another seed. In rev-vdW-DF2 that found a state over 0.1 eV lower (3% of a mean formation energy) in 6 of them, by at most 0.8 eV. The larger ones among them had had about 50 to 65 starts on PET-MAD, where later ones have 112."], "adsorption_energy_eV": {"reaction": "SiCl3N(CH3)2(g) → SiCl3N(CH3)2*", "rev-vdW-DF2": -0.66, "r²SCAN+rVV10": -0.68, "optB88-vdW": -0.8, "RPBE": 0.32, "range": "1.12 eV, 182% of their mean size (0.14 eV without RPBE)", "signs": "differ, but only by RPBE's"}, "formation_energy_eV": {"reaction": "2 CH4(g) + NH3(g) + SiH4(g) + 3 HCl(g) → SiCl3N(CH3)2* + 6 H2(g)", "rev-vdW-DF2": -1.75, "r²SCAN+rVV10": -1.68, "optB88-vdW": -2.02, "RPBE": 0.13, "range": "2.15 eV, 154% of their mean size (0.34 eV without RPBE)", "signs": "differ, but only by RPBE's"}, "desorption": {"about": "Whole, by detailed balance with an ideal gas, assuming that every collision sticks with no barrier, on 15 sites a nm². It may react sooner. The adsorbate's atoms vibrate harmonically on a rigid slab, with imaginary modes and those under 50 cm⁻¹ raised to that, which understates the entropy of what is loosely bound.", "°C": [200, 300, 400], "rev-vdW-DF2_zero_point_change_on_adsorbing_eV": 0.02, "free_energy_of_adsorption_at_10_Pa_eV": {"rev-vdW-DF2": [0.68, 0.95, 1.21], "r²SCAN+rVV10": [0.67, 0.93, 1.19], "optB88-vdW": [0.54, 0.81, 1.07]}, "log10_rate_constant_per_s": {"rev-vdW-DF2": [11.0, 12.1, 12.8], "r²SCAN+rVV10": [10.9, 11.9, 12.7], "optB88-vdW": [9.5, 10.8, 11.7], "range": [1.5, 1.3, 1.1]}, "unbound_at_this_structure_or_too_weakly_bound_for_a_rate_in": ["RPBE"]}, "in_rev-vdW-DF2": {"bonded": "no bond to the slab", "bonds_to_the_slab_Å": "none, and the nearest contact is 3.09 Å", "own_bonds_Å": {"C1–N5": 1.47, "N5–C6": 1.47, "N5–Si10": 1.71, "Si10–Cl11": 2.05, "Si10–Cl12": 2.06, "Si10–Cl13": 2.04}, "bader_charge_e": -0.02, "bader_charges_e": {"C1": 0.32, "N5": -1.46, "C6": 0.32, "Si10": 2.92, "Cl11": -0.74, "Cl12": -0.74, "Cl13": -0.74}, "work_function_eV": {"clean": 5.07, "with_it": 4.9}, "largest_move_of_a_slab_atom_Å": 0.03, "wavenumbers_cm-1": "15 17 26 37 41 48 105 122 141 168 181 209 213 224 318 321 354 438 566 585 689 963 1045 1079 1126 1133 1256 1394 1417 1422 1435 1440 1461 2891 2899 2936 2953 3026 3028", "poses_and_their_eV_above_it_on_the_structures_mesh": [["no bond to the slab", 0.0], ["no bond to the slab", 0.02]], "structure_Å": "C1 0.00 0.00 2.73; H2 -0.44 -0.57 1.89; H3 -0.60 -0.20 3.64; H4 -0.08 1.07 2.47; N5 1.40 -0.40 2.90; C6 1.53 -1.83 3.23; H7 2.59 -2.12 3.28; H8 1.04 -2.07 4.19; H9 1.05 -2.42 2.43; Si10 2.52 0.71 3.57; Cl11 2.29 2.54 2.68; Cl12 2.28 0.97 5.60; Cl13 4.43 0.04 3.25"}, "run_times": ["a search for a fragment's poses with the learned potential PET-MAD (73 atoms): 726 s on 16 vCPUs (Intel Xeon).", "relaxations with a learned potential, and not DFT (73 atoms): 27 s on one shared H100.", "rev-vdW-DF2 relaxation of a slab, 6 runs (60 to 73 atoms): 35 to 357 s each on 16 vCPUs (AMD EPYC, Intel Xeon).", "rev-vdW-DF2 single point on a slab, with a search for lower electronic states, 3 runs (60 to 73 atoms): 21 to 159 s each on 16 vCPUs (AMD EPYC, Intel Xeon).", "r²SCAN+rVV10 single point on a slab, with a search for lower electronic states, 2 runs (60 to 73 atoms): 94 to 157 s each on 16 vCPUs (AMD EPYC, Intel Xeon).", "optB88-vdW single point on a slab, with a search for lower electronic states, 2 runs (60 to 73 atoms): 27 to 38 s each on 16 vCPUs (AMD EPYC, Intel Xeon).", "RPBE single point on a slab, with a search for lower electronic states, 2 runs (60 to 73 atoms): 29 to 33 s each on 16 vCPUs (AMD EPYC, Intel Xeon).", "rev-vdW-DF2 force constants of an adsorbate by finite differences in the DFT code, 3 runs (73 atoms): 213 to 343 s each on 16 vCPUs (AMD EPYC)."]}